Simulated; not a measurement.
{"formula": "TiTaWRh", "space_group": "F-43m", "property": "orbital make-up of the electronic states", "method": {"name": "r²SCAN, with Löwdin's projections of the states", "program": "our DFT code", "known_error": "In our tests on 61 crystals, our DFT code and VASP agreed within 0.05 eV on a centre and 1 point on a share nine times in ten, but another choice of orbitals often changes a share by 10 to 60% of itself, and typically moves a centre by 0.1 eV, or by 0.3 for an early metal's d and 0.7 for a metal's p."}, "notes": ["Our DFT code projects the states on free atoms' orbitals, made orthogonal by Löwdin's method, and our own script averages over energy, so counts and shares are approximate.", "A shell's centre is the mean energy of the middle 80% of its filled states, over all its element's atoms, and its marks are the means around their 10% and 90% points. Its count includes its share of the bonds, so a formally empty shell has one too.", "Energies are from the Fermi level, and states are counted down to −12 eV, or −17 for Ti 3d, Ta 5d and W 5d. A shell may have gaps between its marks, so its centre is a mean and needn't be a level. Weight in a distant band can pull a mark far out, and the centre too.", "Densities of states are of both spins, and are converged to about 5%, except beside narrow peaks and in dips. Those at the Fermi level are averaged over about 0.1 eV, so beside a steep edge they take in its tail.", "The rest of the states lies in shells that aren't named, such as most elements' outer s, or in no orbital, as between the atoms. Most metals' empty p shells aren't projected on, so their neighbours' counts and shares take in part of that weight.", "These states are calculated without spin–orbit coupling, which would split Ta 5d and W 5d."], "values": {"filled_shells": {"Ti 3d": {"electrons_per_atom": 2.8, "centre_eV": -2.26, "lower_mark_eV": -4.6, "upper_mark_eV": -0.8}, "Ta 5d": {"electrons_per_atom": 3.9, "centre_eV": -2.9, "lower_mark_eV": -4.8, "upper_mark_eV": -1.1}, "W 5d": {"electrons_per_atom": 5.3, "centre_eV": -2.13, "lower_mark_eV": -4.6, "upper_mark_eV": -0.8}, "Rh 4d": {"electrons_per_atom": 8.1, "centre_eV": -3.64, "lower_mark_eV": -4.9, "upper_mark_eV": -1.5}}, "states_at_the_fermi_level_per_eV_per_atom": 0.31, "mean_states_per_eV_per_atom_in_ranges_from_the_fermi_level": {"−1.5 to 0 eV": 0.84, "−0.3 to 0 eV": 0.2, "0 to 0.3 eV": 0.48, "0 to 1.5 eV": 0.98}, "shares_at_the_fermi_level_percent": {"Rh 4d": 27, "Ti 3d": 22, "Ta 5d": 21, "W 5d": 12, "the rest": 18}, "states_at_the_fermi_level_per_eV_per_atom_of_its_element": {"Ti 3d": 0.27, "Ta 5d": 0.25, "W 5d": 0.15, "Rh 4d": 0.33}}, "structure": {"cell": {"a": 6.315}, "sites": [["Ti", "4a", 0, 0, 0], ["Ta", "4b", 0.5, 0.5, 0.5], ["W", "4c", 0.25, 0.25, 0.25], ["Rh", "4d", 0.75, 0.75, 0.75]], "relaxed_in": "r²SCAN", "starting_structure": "a calculated one from the Alexandria database"}, "ground_state": {"method": "r²SCAN", "program": "our DFT code", "energy_above_hull_meV_per_atom": 72, "magnetic_order": "none"}, "notes_on_the_results": {"notes": ["Within 1.5 eV of the Fermi level the density of states, per eV and atom and averaged over about 0.1 eV, is highest (1.67) at the lower end of that range. Within 1.5 eV of the Fermi level it is lowest (0.17) at −0.30 eV."]}, "run_times": {"this_property": ["Our DFT code, r²SCAN single point with density of states (4 atoms, 10×10×10 k-mesh, 18×18×18 k-mesh for the density of states): 11 s on 4 vCPUs (AMD EPYC)."]}}